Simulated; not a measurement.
{"material": "amorphous SiO₂/largely crystalline HfO₂ with an oxide layer of 75% Nb and 25% Lu", "family": "dipole layers between amorphous silica and largely crystalline hafnia", "design": {"dopant": "Lu", "codopant": "Nb", "share": 75}, "added_cations_1e14_per_cm2": {"Lu": 1.81, "Nb": 5.44}, "method": "Learned potentials made this structure. NEP89 quenched the two films, and PET-MAD relaxed them, and then, with every mass set to 25 u, melted the middle of the stack at 5000 K, held it at 3200 K for 4.5 ps, cooled it to 1400 K in 9 ps and then to 100 K, and relaxed it. r²SCAN at 500 eV (PAW, Γ point, dipole correction) then relaxed it for up to 12 steps, towards 0.12 eV/Å. Atoms tagged 0 stayed where the potentials put them, and those tagged 2 moved as one body. The undoped stacks' and crystalline oxides' values were calculated beforehand in the DFT code, with the same PAW files. A threshold shift is the vacuum step of a blank, which is the same stack with a layer of HfO₂, less this stack's.", "check_against_measurements": "This method missed its check: for six elements, differences between mean shifts were 0.32 V off, where 0.25 was allowed and predicting no change gives 0.44. That supports a large change's direction, and not its size. The other quantities are unchecked. No measured shift was compared for Lu. No measured shift was compared for Nb.", "limits": "There is no silicon channel, gate metal or fixed charge, and the layer was put at the interface by hand. The potentials have no explicit long-range electrostatics. PET-MAD's energies favour large dipoles more than r²SCAN's do, so it probably exaggerates differences between layers. The slab's free faces can set its gap. The melt's height is fixed by an assumed volume for each oxide, which the added thickness mostly repeats.", "note": "This is one small glass. Its step scatters from glass to glass by 0.6 to 1.2 V, depending on the layer, so only the mean of many is a prediction. A state's shares are as the DFT code divides it among the atoms, and another division would give other shares.", "zero_of_the_shifts": "The blank only adds HfO₂ to HfO₂, which should shift nothing, yet its vacuum step lies 0.26 ± 0.05 V from that of the stack with no layer, for an unknown cause. So the zero of these shifts is unsure by about that much, and those from the blank were mostly more negative than the measured ones. This layer's mean shift is negative from the blank and positive from the stack with no layer, so the calculation doesn't show which way it moves a threshold.", "threshold_shift_of_all_cells_V": {"mean": -0.07, "standard_error": 0.066, "cells": 128, "mean_from_the_stack_with_no_layer": 0.194}, "r2SCAN": {"vacuum_step_hafnia_less_silica_eV": -1.734, "slab_gap_eV": 3.365, "highest_filled_state_shares": {"O": 0.9, "Si": 0.03, "Hf": 0.0, "Nb": 0.0, "Lu": 0.07}, "lowest_empty_state_shares": {"O": 0.32, "Si": 0.0, "Hf": 0.07, "Nb": 0.61, "Lu": 0.0}, "threshold_shift_V": 0.184, "largest_force_left_eV_per_angstrom": 0.465, "dopants": {"Lu": {"effective_coordination_number": 4.9, "oxygen_bond_angstrom": 2.179, "share_of_its_oxygens_on_Si": 0.44, "share_of_its_oxygens_on_Hf": 0.11}, "Nb": {"effective_coordination_number": 4.55, "oxygen_bond_angstrom": 1.907, "share_of_its_oxygens_on_Si": 0.22, "share_of_its_oxygens_on_Hf": 0.52}}, "Si_O_Si_bridges": 44, "oxygens_on_one_Si": 8, "O_O_bonds": 0}, "structure_from_the_learned_potentials": {"cell_angstrom": [10.5, 10.5, 30.0], "elements": "O O Si O O O O O O O Si O O O Si Si O O Si Si O O Si Si O O Si O Si Si O Si Si Si Si Si O Si Si O Si O Si O O O O O Si O O O O O O Si O O O O O O O Si O O Si O O O O O Hf O O Hf O O O O O Hf Hf Hf O Hf O O O O Hf O O O Hf O O Hf Hf O O O O O O O Hf O O O Hf Hf Hf O O O O O O O O Hf O O O Hf Hf Hf O Hf O Hf O O Hf O O O O Hf Hf Hf O O Nb O O O Nb O O O O O Nb Nb Lu O Nb O O O O Nb O O O O Lu O", "tags": "01011101001011010000100101111100011100000000010100001111011111011111100021121221221111222221221111221121121221112112212122112112122221121122122111111111111111111111111111", "positions_angstrom": [[8.918, 8.432, 8.521], [3.601, 0.138, 12.474], [9.775, 1.052, 7.288], [8.079, 10.186, 10.223], [9.592, 8.047, 11.084], [5.75, 0.401, 11.145], [4.837, 8.443, 8.119], [10.316, 3.205, 13.43], [6.283, 1.078, 8.735], [0.777, 1.049, 6.7], [6.386, 7.807, 12.114], [5.702, 6.305, 5.691], [0.72, 0.438, 11.236], [4.8, 6.488, 10.063], [7.134, 6.383, 6.563], [10.052, 8.293, 12.619], [3.78, 4.45, 5.436], [2.109, 9.531, 5.575], [1.842, 8.138, 6.417], [5.511, 2.351, 8.089], [7.066, 8.378, 13.429], [2.535, 3.349, 7.39], [4.111, 5.93, 6.087], [7.878, 3.814, 10.512], [6.579, 3.515, 7.867], [9.648, 7.188, 13.725], [0.459, 1.52, 10.079], [10.295, 2.621, 18.719], [9.449, 7.26, 15.341], [8.46, 8.622, 10.073], [4.159, 5.885, 7.711], [8.142, 3.76, 7.589], [2.794, 3.078, 8.959], [0.707, 10.281, 12.705], [2.477, 4.283, 11.589], [10.271, 3.911, 12.024], [8.94, 2.442, 6.988], [2.239, 0.499, 6.274], [9.228, 8.556, 6.931], [8.087, 7.658, 6.161], [5.133, 6.892, 8.554], [8.111, 5.044, 6.564], [3.501, 2.99, 6.125], [4.367, 2.756, 9.158], [4.866, 2.257, 6.615], [10.46, 2.879, 10.755], [2.849, 6.98, 5.768], [6.334, 4.376, 10.589], [3.508, 9.333, 8.449], [3.264, 0.193, 7.555], [6.653, 6.576, 8.105], [2.259, 8.384, 7.986], [7.129, 7.863, 10.65], [1.037, 5.007, 11.925], [2.554, 2.932, 12.403], [4.471, 9.943, 11.32], [0.204, 7.961, 6.473], [2.536, 4.31, 9.959], [7.656, 2.215, 10.703], [6.102, 6.197, 12.37], [4.936, 8.511, 11.893], [1.47, 0.526, 13.908], [8.663, 4.085, 9.1], [6.974, 0.847, 10.201], [3.571, 9.753, 9.991], [8.781, 4.517, 11.659], [5.294, 5.445, 11.178], [1.878, 1.824, 9.372], [9.648, 9.842, 13.064], [9.102, 10.183, 6.678], [2.8, 1.732, 5.343], [9.939, 0.973, 8.908], [10.303, 8.04, 24.231], [5.076, 10.383, 21.047], [8.571, 2.652, 20.688], [6.802, 2.792, 24.233], [1.495, 2.68, 20.737], [1.556, 4.085, 24.605], [3.303, 1.317, 22.843], [10.131, 7.669, 19.028], [10.301, 9.291, 22.647], [3.303, 2.791, 24.231], [5.011, 1.429, 19.053], [10.332, 9.139, 20.529], [8.47, 10.406, 20.893], [5.38, 6.653, 18.463], [8.553, 1.646, 24.657], [3.303, 6.568, 22.845], [6.804, 6.567, 22.845], [8.551, 9.335, 24.605], [8.553, 5.454, 23.132], [6.854, 2.706, 18.912], [10.304, 6.569, 22.841], [1.552, 1.644, 24.655], [1.476, 1.262, 19.195], [5.076, 6.917, 14.667], [5.002, 2.456, 17.271], [10.284, 3.752, 20.528], [3.303, 8.041, 24.232], [5.052, 1.645, 24.657], [1.501, 10.482, 20.934], [1.688, 7.98, 20.508], [10.302, 1.318, 22.844], [1.56, 4.962, 17.59], [3.503, 1.573, 15.115], [5.053, 6.895, 24.657], [3.484, 4.111, 17.203], [6.802, 9.29, 22.648], [10.302, 4.042, 22.651], [7.204, 7.838, 18.95], [6.735, 9.212, 20.481], [8.482, 1.292, 19.123], [6.804, 8.04, 24.232], [1.536, 5.238, 20.863], [8.576, 7.87, 21.022], [5.049, 4.085, 24.606], [8.549, 4.087, 24.607], [5.121, 5.202, 16.955], [6.803, 1.318, 22.845], [5.066, 5.123, 21.056], [8.555, 6.894, 24.657], [5.053, 0.204, 23.132], [6.936, 5.439, 19.14], [10.207, 0.063, 19.101], [3.302, 4.041, 22.647], [3.316, 4.011, 20.527], [6.742, 3.939, 20.544], [1.552, 0.205, 23.13], [3.022, 2.781, 18.779], [5.052, 5.455, 23.133], [5.052, 9.335, 24.605], [8.551, 0.206, 23.132], [6.802, 4.04, 22.649], [4.848, 8.009, 19.994], [3.333, 9.222, 20.54], [1.551, 9.335, 24.603], [3.516, 5.527, 19.004], [8.537, 5.206, 21.038], [3.303, 9.289, 22.648], [10.303, 2.791, 24.233], [1.427, 6.416, 19.111], [1.552, 5.455, 23.133], [1.552, 6.894, 24.657], [4.956, 2.681, 20.588], [6.16, 8.204, 15.274], [6.396, 3.446, 15.018], [3.974, 4.973, 12.051], [2.749, 9.033, 15.326], [6.898, 2.94, 16.727], [7.923, 7.516, 15.81], [7.948, 1.458, 16.987], [10.049, 5.245, 19.05], [1.493, 0.342, 17.252], [1.166, 8.676, 12.592], [1.482, 9.125, 16.654], [10.232, 4.3, 17.049], [4.938, 4.86, 14.38], [6.669, 0.148, 19.041], [3.582, 10.497, 14.358], [5.316, 9.905, 14.894], [5.446, 8.016, 17.049], [2.164, 7.91, 17.878], [8.302, 4.176, 17.091], [8.541, 6.634, 19.62], [10.352, 8.499, 15.948], [3.142, 4.202, 15.254], [10.038, 5.889, 15.988], [3.355, 0.176, 19.116], [1.652, 2.674, 14.285], [0.43, 3.004, 16.092]]}, "structure_after_r2SCAN": {"cell_angstrom": [10.5, 10.5, 30.0], "elements": "O O Si O O O O O O O Si O O O Si Si O O Si Si O O Si Si O O Si O Si Si O Si Si Si Si Si O Si Si O Si O Si O O O O O Si O O O O O O Si O O O O O O O Si O O Si O O O O O Hf O O Hf O O O O O Hf Hf Hf O Hf O O O O Hf O O O Hf O O Hf Hf O O O O O O O Hf O O O Hf Hf Hf O O O O O O O O Hf O O O Hf Hf Hf O Hf O Hf O O Hf O O O O Hf Hf Hf O O Nb O O O Nb O O O O O Nb Nb Lu O Nb O O O O Nb O O O O Lu O", "tags": "01011101001011010000100101111100011100000000010100001111011111011111100021121221221111222221221111221121121221112112212122112112122221121122122111111111111111111111111111", "positions_angstrom": [[8.918, 8.432, 8.521], [3.485, 0.192, 12.457], [9.775, 1.052, 7.288], [8.086, 10.251, 10.208], [9.538, 8.116, 11.136], [5.709, 0.414, 11.159], [4.837, 8.443, 8.119], [10.278, 3.288, 13.396], [6.283, 1.078, 8.735], [0.777, 1.049, 6.7], [6.319, 7.882, 12.115], [5.702, 6.305, 5.691], [0.709, 0.483, 11.234], [4.783, 6.562, 10.056], [7.134, 6.383, 6.563], [9.925, 8.442, 12.681], [3.78, 4.45, 5.436], [2.109, 9.531, 5.575], [1.842, 8.138, 6.417], [5.511, 2.351, 8.089], [6.896, 8.39, 13.503], [2.535, 3.349, 7.39], [4.111, 5.93, 6.087], [7.834, 3.842, 10.493], [6.579, 3.515, 7.867], [9.48, 7.399, 13.826], [0.452, 1.544, 10.063], [9.872, 3.132, 18.912], [9.215, 7.54, 15.434], [8.441, 8.681, 10.07], [4.159, 5.885, 7.711], [8.142, 3.76, 7.589], [2.794, 3.078, 8.959], [0.577, 10.426, 12.734], [2.452, 4.42, 11.655], [10.231, 3.971, 11.98], [8.94, 2.442, 6.988], [2.239, 0.499, 6.274], [9.228, 8.556, 6.931], [8.087, 7.658, 6.161], [5.133, 6.892, 8.554], [8.111, 5.044, 6.564], [3.501, 2.99, 6.125], [4.367, 2.756, 9.158], [4.866, 2.257, 6.615], [10.48, 2.914, 10.75], [2.849, 6.98, 5.768], [6.297, 4.421, 10.547], [3.508, 9.333, 8.449], [3.264, 0.193, 7.555], [6.653, 6.576, 8.105], [2.259, 8.384, 7.986], [7.077, 7.995, 10.656], [0.971, 5.087, 11.864], [2.676, 3.372, 12.88], [4.399, 9.983, 11.339], [0.204, 7.961, 6.473], [2.522, 4.233, 10.047], [7.599, 2.25, 10.726], [6.146, 6.266, 12.305], [4.849, 8.543, 11.897], [1.306, 0.723, 13.925], [8.663, 4.085, 9.1], [6.938, 0.869, 10.218], [3.542, 9.778, 9.984], [8.741, 4.553, 11.629], [5.317, 5.534, 11.15], [1.878, 1.824, 9.366], [9.502, 10.012, 13.017], [9.102, 10.183, 6.678], [2.8, 1.732, 5.343], [9.939, 0.973, 8.908], [9.851, 8.556, 24.456], [4.624, 10.9, 21.268], [8.14, 3.185, 20.892], [6.35, 3.308, 24.458], [1.041, 3.178, 20.942], [1.103, 4.601, 24.83], [2.85, 1.832, 23.068], [9.688, 8.196, 19.255], [9.849, 9.807, 22.872], [2.85, 3.306, 24.456], [4.565, 1.892, 19.338], [9.895, 9.648, 20.747], [8.024, 10.919, 21.126], [4.997, 7.044, 18.739], [8.101, 2.162, 24.882], [2.85, 7.083, 23.07], [6.352, 7.082, 23.07], [8.099, 9.851, 24.83], [8.101, 5.97, 23.357], [6.357, 3.198, 19.176], [9.851, 7.085, 23.066], [1.099, 2.16, 24.88], [1.038, 1.737, 19.411], [4.929, 6.644, 14.702], [4.53, 2.734, 17.487], [9.851, 4.277, 20.737], [2.851, 8.556, 24.457], [4.6, 2.16, 24.882], [1.056, 10.982, 21.168], [1.252, 8.476, 20.7], [9.85, 1.834, 23.07], [1.164, 5.3, 17.879], [3.464, 1.749, 15.039], [4.601, 7.41, 24.882], [3.141, 4.475, 17.487], [6.35, 9.806, 22.874], [9.85, 4.557, 22.876], [6.763, 8.332, 19.19], [6.289, 9.706, 20.699], [8.027, 1.8, 19.346], [6.352, 8.555, 24.457], [1.083, 5.744, 21.09], [8.141, 8.388, 21.266], [4.596, 4.601, 24.831], [8.097, 4.602, 24.832], [4.926, 5.294, 17.551], [6.351, 1.833, 23.07], [4.63, 5.67, 21.257], [8.103, 7.41, 24.882], [4.6, 0.72, 23.357], [6.595, 5.926, 19.414], [9.768, 0.58, 19.338], [2.85, 4.556, 22.872], [2.874, 4.531, 20.758], [6.3, 4.432, 20.781], [1.099, 0.721, 23.355], [2.629, 3.24, 19.059], [4.6, 5.971, 23.358], [4.6, 9.85, 24.83], [8.099, 0.722, 23.357], [6.35, 4.555, 22.874], [4.41, 8.534, 20.169], [2.886, 9.708, 20.766], [1.098, 9.851, 24.828], [3.059, 6.061, 19.236], [8.145, 5.734, 21.282], [2.85, 9.805, 22.873], [9.85, 3.306, 24.458], [0.992, 6.884, 19.289], [1.1, 5.971, 23.358], [1.099, 7.41, 24.882], [4.505, 3.208, 20.858], [5.872, 8.076, 15.266], [5.944, 3.679, 15.228], [3.936, 5.173, 11.967], [2.436, 9.421, 15.548], [6.41, 3.464, 16.996], [7.669, 7.681, 15.885], [7.487, 1.997, 17.295], [9.615, 5.76, 19.246], [1.053, 0.803, 17.416], [1.04, 8.822, 12.728], [1.095, 9.581, 16.781], [9.862, 4.647, 17.244], [4.375, 4.626, 14.221], [6.232, 0.633, 19.283], [3.403, 10.636, 14.362], [5.009, 9.765, 14.819], [5.126, 8.028, 17.048], [1.676, 8.384, 18.058], [7.929, 4.64, 17.262], [8.132, 7.143, 19.862], [10.03, 8.853, 15.996], [2.786, 4.384, 15.555], [9.833, 6.227, 16.144], [2.886, 0.646, 19.345], [1.396, 2.823, 14.587], [0.029, 3.366, 16.221]]}, "run_times": ["melt and quench of 2 cells with the learned potential PET-MAD, 64 runs (170 atoms): 2,197 to 5,024 s each on 4 vCPUs (AMD EPYC, Intel Xeon).", "r²SCAN relaxation, 128 runs (170 atoms): 110 to 1,292 s each on 16 vCPUs (AMD EPYC, Intel Xeon).", "HSE06 single point, 4 runs (170 atoms): 473 to 808 s each on 16 vCPUs (AMD EPYC, Intel Xeon)."]}